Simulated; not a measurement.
{"material": "amorphous Al₀.₆Sm₀.₄O₁.₅ on GaN", "family": "amorphous insulators on GaN and silicon carbide", "design": {"channel": "GaN", "host": "Al", "guest": "Sm", "share": 0.4, "nitrogen": 0}, "what": "one cell of amorphous Al₀.₆Sm₀.₄O₁.₅", "formula": "Al26Sm18O66", "method": "Quenched from the melt with the learned potential PET-MAD, which also gave the vibrations, and relaxed with its cell in r²SCAN (our DFT code). The gap with vibrations is from one snapshot, so its difference from the gap at rest is noisy. A gap is at Γ. It passes over one filled level for every 20 anions, and up to as many empty ones that are spread over fewer than ten atoms. The optical permittivity is from r²SCAN in VASP.", "check_against_measurements": {"summary": "Barriers for holes were compared with 18 photoemission values from three groups, mostly of simple oxides on GaN. A change of insulator within one group's values was 0.63 eV off, against 1.03 eV for predicting no change, but among the metal oxides alone it was hardly better than predicting no change. Barriers for electrons failed the same check (1.6 eV off, no better than no change), and oxynitrides, the interface's own dipole and the other properties are unchecked.", "properties": {"barrier for holes": {"bar": "missed, with an error in a change of 0.63 eV, where 0.5 was allowed and predicting no change gives 1.03", "least_change_taken_as_resolved": "0.65 eV"}}, "failed": {"barrier for electrons": "an error in a change of 1.63 eV, against a bar of 0.50 and 1.60 for predicting no change"}}, "known_limit": "Against 12 measured cases on GaN and SiC, ten of this method's conduction edges were within about 0.8 eV, as often high as low. MgO's was about 3 eV too low, and that of an oxide of Al and Ti 1.5 eV too high. So a change in the barrier for electrons between insulators was no better than predicting none. Where our DFT code holds a lanthanide's 4f shell in the core, it uses pslibrary's PAW files with an added f projector. That projector was set by agreement with VASP, so a repeat in VASP isn't wholly independent.", "caveats": ["The learned potential treated Sm as Y. DFT has Sm with its 4f shell in the core, so the edges leave out any 4f levels.", "By our own rule, a cell is partly crystallised if its cations' strongest Bragg peak is over half a perfect crystal's. Glassy ones have 0.15 to 0.4 of it, and some lie between.", "The hybrid's gaps of these glasses can miss those of real films by about 2 eV either way. Silica's is 9.9 eV against a measured 8.9 (Afanas'ev and Stesmans, 2000), and MgO's barriers on GaN are 2.3 eV for holes and 0.1 for electrons, against a measured 1.2 and 2.8 (Supardan and colleagues, 2019)."], "quench_ps": 13.8, "partly_crystallised": false, "density_g_cm3": 4.949, "optical_permittivity_zz": 3.256, "gap_ev": {"r2scan": 4.249, "hse06": 5.254, "dielectric_dependent_pbe0": 6.522, "dielectric_dependent_pbe0_with_vibrations": 6.197}, "cations": {"Al": {"anions_around": 4.192, "median_bond_angstrom": 1.772}, "Sm": {"anions_around": 6.889, "median_bond_angstrom": 2.402}}, "largest_force_left_ev_angstrom": 0.027, "structure_from_learned_potential": {"lattice_angstrom": [[11.321, 0.0, 0.0], [0.0, 11.321, 0.0], [0.0, 0.0, 11.321]], "sites_fractional": [["O", 0.9655, 0.891, 0.596], ["Sm", 0.4493, 0.1835, 0.4856], ["O", 0.1087, 0.508, 0.4763], ["O", 0.365, 0.3086, 0.3644], ["O", 0.4928, 0.4414, 0.1328], ["Sm", 0.2636, 0.8267, 0.8718], ["Sm", 0.4063, 0.6478, 0.3475], ["Sm", 0.5225, 0.3863, 0.9331], ["Al", 0.0956, 0.1916, 0.2312], ["O", 0.6839, 0.8929, 0.4994], ["Al", 0.3588, 0.5103, 0.0829], ["O", 0.7156, 0.4105, 0.9576], ["O", 0.6946, 0.0392, 0.2617], ["O", 0.8182, 0.7936, 0.7566], ["O", 0.7614, 0.1511, 0.031], ["O", 0.377, 0.6391, 0.0014], ["Al", 0.4632, 0.0106, 0.973], ["O", 0.5417, 0.5037, 0.377], ["Sm", 0.2995, 0.9573, 0.3412], ["O", 0.3324, 0.3867, 0.9871], ["Al", 0.6827, 0.7306, 0.1909], ["Al", 0.01, 0.5171, 0.9751], ["Al", 0.9896, 0.2625, 0.7046], ["O", 0.1152, 0.7129, 0.2876], ["O", 0.1827, 0.7199, 0.5486], ["O", 0.4739, 0.1045, 0.0945], ["O", 0.0921, 0.5751, 0.091], ["Al", 0.7399, 0.2102, 0.5899], ["O", 0.1133, 0.9794, 0.9299], ["O", 0.1752, 0.7829, 0.0334], ["Sm", 0.8168, 0.7561, 0.5528], ["Al", 0.0677, 0.2895, 0.9484], ["O", 0.0987, 0.4305, 0.889], ["O", 0.1821, 0.9167, 0.6953], ["O", 0.207, 0.5656, 0.7163], ["Sm", 0.2648, 0.3937, 0.7841], ["O", 0.89, 0.5891, 0.9068], ["Al", 0.5686, 0.097, 0.7591], ["O", 0.9954, 0.8686, 0.1589], ["O", 0.9454, 0.1572, 0.2032], ["Al", 0.5628, 0.1065, 0.2244], ["O", 0.7501, 0.6867, 0.3245], ["O", 0.2277, 0.1046, 0.2333], ["O", 0.4782, 0.4907, 0.7724], ["Sm", 0.538, 0.4735, 0.5646], ["Al", 0.0497, 0.6147, 0.386], ["Al", 0.5811, 0.4116, 0.2607], ["Al", 0.1967, 0.6911, 0.1582], ["O", 0.607, 0.6633, 0.636], ["O", 0.8434, 0.2976, 0.6646], ["O", 0.4659, 0.0636, 0.3361], ["Sm", 0.7102, 0.8503, 0.9126], ["O", 0.3271, 0.289, 0.6242], ["Al", 0.2007, 0.104, 0.9471], ["Al", 0.7473, 0.9935, 0.3996], ["O", 0.9563, 0.2302, 0.8581], ["O", 0.6361, 0.6535, 0.8935], ["O", 0.1857, 0.2162, 0.838], ["Sm", 0.8457, 0.9938, 0.1395], ["O", 0.9669, 0.3865, 0.0676], ["O", 0.1124, 0.918, 0.4141], ["O", 0.7372, 0.4309, 0.2579], ["O", 0.2857, 0.5609, 0.2094], ["Al", 0.4247, 0.7543, 0.0983], ["Al", 0.5292, 0.6394, 0.7734], ["O", 0.0429, 0.7764, 0.8538], ["O", 0.7667, 0.6144, 0.112], ["O", 0.1566, 0.3445, 0.2315], ["O", 0.7954, 0.1212, 0.4765], ["O", 0.3331, 0.0413, 0.8908], ["Sm", 0.9888, 0.0699, 0.471], ["O", 0.0888, 0.3707, 0.6555], ["Al", 0.0606, 0.4524, 0.1839], ["Sm", 0.804, 0.277, 0.1612], ["O", 0.5331, 0.7025, 0.1953], ["O", 0.0724, 0.2135, 0.3917], ["Sm", 0.1994, 0.3329, 0.4628], ["O", 0.5921, 0.2577, 0.2385], ["O", 0.8854, 0.9397, 0.3485], ["O", 0.3995, 0.7343, 0.7311], ["Sm", 0.261, 0.099, 0.6822], ["Sm", 0.9822, 0.9612, 0.775], ["O", 0.2785, 0.0836, 0.4974], ["O", 0.9531, 0.6127, 0.661], ["Al", 0.0072, 0.8354, 0.317], ["O", 0.4057, 0.8171, 0.4486], ["Al", 0.7447, 0.563, 0.9673], ["O", 0.5544, 0.2292, 0.8404], ["O", 0.9624, 0.5203, 0.286], ["O", 0.3218, 0.7893, 0.2116], ["O", 0.4347, 0.8617, 0.9922], ["O", 0.8894, 0.923, 0.9537], ["Al", 0.0791, 0.5277, 0.6299], ["Al", 0.1154, 0.8531, 0.5627], ["Sm", 0.5153, 0.8542, 0.5856], ["Al", 0.0376, 0.857, 0.0057], ["O", 0.0397, 0.1224, 0.655], ["Al", 0.8132, 0.5626, 0.2581], ["O", 0.5823, 0.9905, 0.8721], ["Sm", 0.3411, 0.2526, 0.1855], ["O", 0.6081, 0.2862, 0.5551], ["O", 0.1396, 0.1993, 0.0549], ["O", 0.3776, 0.5679, 0.5305], ["Sm", 0.7639, 0.2368, 0.8629], ["Al", 0.2971, 0.6552, 0.6268], ["O", 0.7156, 0.1107, 0.7121], ["O", 0.9544, 0.7255, 0.4278], ["Al", 0.9305, 0.6909, 0.7913], ["O", 0.4704, 0.0449, 0.6512], ["O", 0.7074, 0.8523, 0.102]]}, "structure_after_r2scan": {"lattice_angstrom": [[11.457, 0.096, -0.453], [0.096, 11.405, -0.041], [-0.453, -0.041, 11.48]], "sites_fractional": [["O", 0.9553, 0.8915, 0.5848], ["Sm", 0.4503, 0.1621, 0.4839], ["O", 0.0895, 0.5238, 0.483], ["O", 0.3702, 0.3128, 0.3778], ["O", 0.4841, 0.4725, 0.165], ["Sm", 0.245, 0.8125, 0.8671], ["Sm", 0.4218, 0.6251, 0.3354], ["Sm", 0.5498, 0.3122, 0.0153], ["Al", 0.0976, 0.1927, 0.2894], ["O", 0.6696, 0.8844, 0.4841], ["Al", 0.3555, 0.5047, 0.0762], ["O", 0.7151, 0.4167, 0.9682], ["O", 0.6736, 0.0356, 0.2585], ["O", 0.8124, 0.7974, 0.7463], ["O", 0.7742, 0.1868, 0.0423], ["O", 0.3554, 0.6371, 0.001], ["Al", 0.4561, 0.0034, 0.9604], ["O", 0.5631, 0.4914, 0.3976], ["Sm", 0.2847, 0.9301, 0.3322], ["O", 0.3583, 0.3757, 0.9903], ["Al", 0.6881, 0.733, 0.1845], ["Al", 0.016, 0.5279, 0.9682], ["Al", 0.0022, 0.2619, 0.7067], ["O", 0.1293, 0.7247, 0.2903], ["O", 0.185, 0.7328, 0.5334], ["O", 0.4807, 0.1132, 0.0683], ["O", 0.0652, 0.6055, 0.0898], ["Al", 0.741, 0.1921, 0.5998], ["O", 0.1043, 0.9912, 0.9254], ["O", 0.1692, 0.8034, 0.0416], ["Sm", 0.8126, 0.7457, 0.5288], ["Al", 0.0964, 0.3093, 0.9444], ["O", 0.1227, 0.4551, 0.8928], ["O", 0.1714, 0.9115, 0.6952], ["O", 0.2054, 0.575, 0.7062], ["Sm", 0.2887, 0.4018, 0.7892], ["O", 0.8816, 0.5859, 0.898], ["Al", 0.5856, 0.098, 0.7691], ["O", 0.9962, 0.8877, 0.163], ["O", 0.9486, 0.1613, 0.2584], ["Al", 0.5485, 0.109, 0.2138], ["O", 0.7562, 0.6806, 0.3201], ["O", 0.2052, 0.0984, 0.2471], ["O", 0.4652, 0.4949, 0.7598], ["Sm", 0.5199, 0.445, 0.576], ["Al", 0.0957, 0.6585, 0.42], ["Al", 0.5852, 0.4108, 0.2731], ["Al", 0.1856, 0.6948, 0.151], ["O", 0.5932, 0.6552, 0.6307], ["O", 0.8515, 0.2841, 0.6573], ["O", 0.4366, 0.0744, 0.3], ["Sm", 0.7108, 0.8467, 0.9074], ["O", 0.3367, 0.2817, 0.6205], ["Al", 0.2004, 0.1085, 0.9305], ["Al", 0.7315, 0.9833, 0.3929], ["O", 0.9746, 0.2539, 0.8585], ["O", 0.6329, 0.6566, 0.8848], ["O", 0.1912, 0.2256, 0.8259], ["Sm", 0.8341, 0.0106, 0.1422], ["O", 0.0065, 0.3923, 0.0533], ["O", 0.0985, 0.9275, 0.416], ["O", 0.7339, 0.4288, 0.2508], ["O", 0.2485, 0.5303, 0.185], ["Al", 0.4218, 0.7485, 0.0923], ["Al", 0.5253, 0.6346, 0.7627], ["O", 0.0319, 0.7779, 0.8573], ["O", 0.765, 0.6175, 0.1071], ["O", 0.1403, 0.3375, 0.2556], ["O", 0.7729, 0.1061, 0.4805], ["O", 0.3244, 0.0361, 0.8758], ["Sm", 0.9696, 0.0777, 0.4699], ["O", 0.0885, 0.3745, 0.6572], ["Al", 0.0886, 0.472, 0.184], ["Sm", 0.8635, 0.3158, 0.164], ["O", 0.5409, 0.7125, 0.188], ["O", 0.1124, 0.2015, 0.443], ["Sm", 0.2135, 0.3663, 0.4727], ["O", 0.5623, 0.2634, 0.2226], ["O", 0.867, 0.9341, 0.3423], ["O", 0.3949, 0.7312, 0.7185], ["Sm", 0.2614, 0.093, 0.6745], ["Sm", 0.96, 0.9652, 0.7687], ["O", 0.3214, 0.0146, 0.5071], ["O", 0.9487, 0.6153, 0.662], ["Al", 0.9981, 0.8436, 0.3124], ["O", 0.409, 0.79, 0.4336], ["Al", 0.7399, 0.5658, 0.9628], ["O", 0.5734, 0.2307, 0.8439], ["O", 0.9561, 0.495, 0.2549], ["O", 0.325, 0.7593, 0.2037], ["O", 0.4236, 0.8614, 0.9948], ["O", 0.8855, 0.9342, 0.9565], ["Al", 0.0692, 0.5259, 0.6355], ["Al", 0.1047, 0.861, 0.561], ["Sm", 0.5055, 0.8533, 0.5832], ["Al", 0.0337, 0.8776, 0.0104], ["O", 0.0367, 0.1184, 0.6599], ["Al", 0.8175, 0.5592, 0.2508], ["O", 0.5779, 0.9887, 0.8769], ["Sm", 0.3228, 0.2396, 0.1964], ["O", 0.6073, 0.264, 0.5708], ["O", 0.1755, 0.2103, 0.0413], ["O", 0.3488, 0.5481, 0.513], ["Sm", 0.7796, 0.263, 0.8595], ["Al", 0.2962, 0.649, 0.6154], ["O", 0.7339, 0.1004, 0.7297], ["O", 0.9637, 0.7322, 0.4159], ["Al", 0.9202, 0.6921, 0.789], ["O", 0.4869, 0.0486, 0.66], ["O", 0.7153, 0.8538, 0.101]]}, "run_times": ["r²SCAN and HSE06 on the channel's crystal in our DFT code (4 atoms): 11 s on 16 vCPUs (Intel Xeon).", "melt, quench and vibrations of the glass with PET-MAD, 6 runs (110 atoms): 822 to 924 s each on 4 vCPUs (Intel Xeon).", "r²SCAN relaxation of the glass in our DFT code, 6 runs (110 atoms): 108 to 467 s each on 16 vCPUs (AMD EPYC, Intel Xeon).", "levels of the glass in our DFT code, once with HSE06 and twice with dielectric-dependent PBE0, 6 runs (110 atoms): 284 to 416 s each on 16 vCPUs (Intel Xeon).", "melt and quench of the insulator on the channel with PET-MAD, 10 runs (297 atoms): 1,193 to 1,898 s each on 16 vCPUs (AMD EPYC).", "r²SCAN relaxation of the stack in our DFT code, 10 runs (387 atoms): 485 to 856 s each on 16 vCPUs (AMD EPYC, Intel Xeon)."]}